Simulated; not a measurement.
{"series": "desorption of a group V dimer, as the crystal changes (reaction: 2 N (adatoms) → N₂(g); face: (0001) with N adatoms; cover of the other sites: none; at two adatoms in neighbouring hollows (bare N and bare N))", "what_changes": "the crystal", "about": "These values are gathered from the members' own records, and the series may have further members that aren't given here. A pair of members is compared in the methods that have both. The methods disagree on it if two put it in opposite orders, each by more than any stated margin, and it's otherwise too close to tell if one is within that margin. Signs are counted likewise. A percentage is null where the mean size is within the margin. Agreement between methods doesn't show that they're right.", "quantities": [{"quantity": "the barrier from the lowest earlier minimum on the surface to the saddle, in eV", "methods_and_checks": ["Plane-wave PAW DFT on slabs in the DFT code, with no zero-point terms. A learned potential proposed the structures, r²SCAN+rVV10 converged them, and any other method is a single point on those. This sort of step hasn't been checked against measurements. Where 17 of our saddles' energies from the gas were set against experiments, mostly for small molecules on silicon and metals, r²SCAN+rVV10 was off by 0.38 eV on average (70% of their mean size), and too low in 16. On the same structures the error was 0.30 eV (55%) in rev-vdW-DF2, 0.28 eV (51%) in RPBE. RPBE has no dispersion term, so can put a state that dispersion binds, as it does a large adsorbed molecule, far too high. The methods' agreement is therefore also counted without it."], "members": [{"member": "AlN", "note": "Only a part of the step has a saddle."}, {"member": "Al₀.₂₅Ga₀.₇₅N", "note": "Its own record lists a doubt. The program warned of one of its states in rev-vdW-DF2.", "r²SCAN+rVV10": 2.5, "HSE06-D3(BJ)": 2.75, "rev-vdW-DF2": 2.27, "RPBE": 2.26}, {"member": "GaN", "note": "Its own record lists a doubt.", "r²SCAN+rVV10": 2.64, "HSE06-D3(BJ)": 2.89, "rev-vdW-DF2": 2.33, "RPBE": 2.35}, {"member": "InN", "note": "Its own record lists a doubt. The program warned of one of its states in HSE06-D3(BJ).", "r²SCAN+rVV10": 1.95, "HSE06-D3(BJ)": 2.12, "rev-vdW-DF2": 1.66, "RPBE": 1.75}, {"member": "In₀.₂₅Ga₀.₇₅N", "note": "No path was found."}], "agreement": {"margin": 0.03, "all methods but RPBE": {"on_each_member's_sign": {"agree": 3, "disagree": 0}, "on_each_pair's_order": {"agree": 3, "disagree": 0}}, "all methods": {"on_each_member's_sign": {"agree": 3, "disagree": 0}, "on_each_pair's_order": {"agree": 3, "disagree": 0}}, "HSE06-D3(BJ) against r²SCAN+rVV10": {"on_each_member's_sign": {"agree": 3, "disagree": 0}, "on_each_pair's_order": {"agree": 3, "disagree": 0}, "mean_difference": 0.223, "mean_absolute_difference_as_percent_of_the_mean_size": 9.4, "mean_absolute_difference_in_changes_between_members_as_percent_of_their_mean_size": 11.6}, "rev-vdW-DF2 against r²SCAN+rVV10": {"on_each_member's_sign": {"agree": 3, "disagree": 0}, "on_each_pair's_order": {"agree": 3, "disagree": 0}, "mean_difference": -0.277, "mean_absolute_difference_as_percent_of_the_mean_size": 11.7, "mean_absolute_difference_in_changes_between_members_as_percent_of_their_mean_size": 11.6}, "RPBE against r²SCAN+rVV10": {"on_each_member's_sign": {"agree": 3, "disagree": 0}, "on_each_pair's_order": {"agree": 3, "disagree": 0}, "mean_difference": -0.243, "mean_absolute_difference_as_percent_of_the_mean_size": 10.3, "mean_absolute_difference_in_changes_between_members_as_percent_of_their_mean_size": 13.0}}}, {"quantity": "the largest rise on the whole way from the reactants to the products, any desorption included, in eV", "methods_and_checks": ["Plane-wave PAW DFT on slabs in the DFT code, with no zero-point terms. A learned potential proposed the structures, r²SCAN+rVV10 converged them, and any other method is a single point on those. This sort of step hasn't been checked against measurements. Where 17 of our saddles' energies from the gas were set against experiments, mostly for small molecules on silicon and metals, r²SCAN+rVV10 was off by 0.38 eV on average (70% of their mean size), and too low in 16. On the same structures the error was 0.30 eV (55%) in rev-vdW-DF2, 0.28 eV (51%) in RPBE. RPBE has no dispersion term, so can put a state that dispersion binds, as it does a large adsorbed molecule, far too high. The methods' agreement is therefore also counted without it."], "members": [{"member": "AlN", "note": "Its own record lists a doubt.", "r²SCAN+rVV10": 3.43, "HSE06-D3(BJ)": 3.68, "rev-vdW-DF2": 3.31, "RPBE": 2.99}, {"member": "Al₀.₂₅Ga₀.₇₅N", "note": "Its own record lists a doubt. The program warned of one of its states in rev-vdW-DF2.", "r²SCAN+rVV10": 2.5, "HSE06-D3(BJ)": 2.75, "rev-vdW-DF2": 2.27, "RPBE": 2.26}, {"member": "GaN", "note": "Its own record lists a doubt.", "r²SCAN+rVV10": 2.64, "HSE06-D3(BJ)": 2.89, "rev-vdW-DF2": 2.33, "RPBE": 2.35}, {"member": "InN", "note": "Its own record lists a doubt. The program warned of one of its states in HSE06-D3(BJ).", "r²SCAN+rVV10": 1.95, "HSE06-D3(BJ)": 2.12, "rev-vdW-DF2": 1.66, "RPBE": 1.75}, {"member": "In₀.₂₅Ga₀.₇₅N", "note": "No path was found."}], "agreement": {"margin": 0.03, "all methods but RPBE": {"on_each_member's_sign": {"agree": 4, "disagree": 0}, "on_each_pair's_order": {"agree": 6, "disagree": 0}}, "all methods": {"on_each_member's_sign": {"agree": 4, "disagree": 0}, "on_each_pair's_order": {"agree": 6, "disagree": 0}}, "HSE06-D3(BJ) against r²SCAN+rVV10": {"on_each_member's_sign": {"agree": 4, "disagree": 0}, "on_each_pair's_order": {"agree": 6, "disagree": 0}, "mean_difference": 0.23, "mean_absolute_difference_as_percent_of_the_mean_size": 8.7, "mean_absolute_difference_in_changes_between_members_as_percent_of_their_mean_size": 5.2}, "rev-vdW-DF2 against r²SCAN+rVV10": {"on_each_member's_sign": {"agree": 4, "disagree": 0}, "on_each_pair's_order": {"agree": 6, "disagree": 0}, "mean_difference": -0.238, "mean_absolute_difference_as_percent_of_the_mean_size": 9.0, "mean_absolute_difference_in_changes_between_members_as_percent_of_their_mean_size": 13.8}, "RPBE against r²SCAN+rVV10": {"on_each_member's_sign": {"agree": 4, "disagree": 0}, "on_each_pair's_order": {"agree": 6, "disagree": 0}, "mean_difference": -0.293, "mean_absolute_difference_as_percent_of_the_mean_size": 11.1, "mean_absolute_difference_in_changes_between_members_as_percent_of_their_mean_size": 16.8}}}, {"quantity": "the reaction energy, in eV", "methods_and_checks": ["Plane-wave PAW DFT on slabs in the DFT code, with no zero-point terms. A learned potential proposed the structures, r²SCAN+rVV10 converged them, and any other method is a single point on those. This sort of step hasn't been checked against measurements. Where 17 of our saddles' energies from the gas were set against experiments, mostly for small molecules on silicon and metals, r²SCAN+rVV10 was off by 0.38 eV on average (70% of their mean size), and too low in 16. On the same structures the error was 0.30 eV (55%) in rev-vdW-DF2, 0.28 eV (51%) in RPBE. RPBE has no dispersion term, so can put a state that dispersion binds, as it does a large adsorbed molecule, far too high. The methods' agreement is therefore also counted without it."], "members": [{"member": "AlN", "note": "Its own record lists a doubt.", "r²SCAN+rVV10": 3.43, "HSE06-D3(BJ)": 3.68, "rev-vdW-DF2": 3.31, "RPBE": 2.6}, {"member": "Al₀.₂₅Ga₀.₇₅N", "note": "Its own record lists a doubt.", "r²SCAN+rVV10": 0.26, "HSE06-D3(BJ)": 0.24, "rev-vdW-DF2": -0.24, "RPBE": -0.72}, {"member": "GaN", "note": "Its own record lists a doubt.", "r²SCAN+rVV10": 0.15, "HSE06-D3(BJ)": 0.13, "rev-vdW-DF2": -0.34, "RPBE": -0.81}, {"member": "InN", "note": "Its own record lists a doubt.", "r²SCAN+rVV10": -2.4, "HSE06-D3(BJ)": -2.77, "rev-vdW-DF2": -2.87, "RPBE": -3.28}, {"member": "In₀.₂₅Ga₀.₇₅N", "r²SCAN+rVV10": -1.08, "HSE06-D3(BJ)": -1.24, "rev-vdW-DF2": -1.68, "RPBE": -2.19}], "agreement": {"margin": 0.03, "all methods but RPBE": {"on_each_member's_sign": {"agree": 3, "disagree": 2}, "on_each_pair's_order": {"agree": 10, "disagree": 0}}, "all methods": {"on_each_member's_sign": {"agree": 3, "disagree": 2}, "on_each_pair's_order": {"agree": 10, "disagree": 0}}, "HSE06-D3(BJ) against r²SCAN+rVV10": {"on_each_member's_sign": {"agree": 5, "disagree": 0}, "on_each_pair's_order": {"agree": 10, "disagree": 0}, "mean_difference": -0.064, "mean_absolute_difference_as_percent_of_the_mean_size": 11.2, "mean_absolute_difference_in_changes_between_members_as_percent_of_their_mean_size": 10.6}, "rev-vdW-DF2 against r²SCAN+rVV10": {"on_each_member's_sign": {"agree": 3, "disagree": 2}, "on_each_pair's_order": {"agree": 10, "disagree": 0}, "mean_difference": -0.436, "mean_absolute_difference_as_percent_of_the_mean_size": 29.8, "mean_absolute_difference_in_changes_between_members_as_percent_of_their_mean_size": 7.6}, "RPBE against r²SCAN+rVV10": {"on_each_member's_sign": {"agree": 3, "disagree": 2}, "on_each_pair's_order": {"agree": 10, "disagree": 0}, "mean_difference": -0.952, "mean_absolute_difference_as_percent_of_the_mean_size": 65.0, "mean_absolute_difference_in_changes_between_members_as_percent_of_their_mean_size": 5.1}}}]}